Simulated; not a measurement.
{"formula": "Zr2Fe2In", "space_group": "Cmmm", "property": "magnetic ground state among collinear orders", "method": {"name": "r²SCAN", "program": "dft", "known_error": "On metals of V to Ni other than oxides and halides in our tests, it told rightly whether a magnet has a net moment or is an antiferromagnet in 82 of 96, made strong magnets' net moments 14% too large on average, and gave moments to 13 of 22 that have no magnetic order. Its competing phases and elements may have used any of our builds. Put on one zero, their energies agreed within 0.13 meV per atom in nine of ten, but about one magnetic run in fifty ended in another state."}, "notes": ["The moments are spins alone, and a site's is that within a sphere whose radius is about 0.4 of its atom's shortest bond.", "r²SCAN puts the magnetic metals Cr, Fe and Co too low in energy beside many of their compounds, so one that has been made can seem unstable, most of all where that element is among its competing phases.", "Plain r²SCAN's moments in the antiferromagnetic metals that we tested were about right where the measured ones are large, but 1 to 2 μB too high where those are about 2 μB or less. Plain r²SCAN also gives moments, small or large, to many metals that have no magnetic order."], "caution": "Some of these results are doubtful; see the notes after them.", "values": {"magnetic_order": "antiferromagnetic", "kind_of_order_is_decided_in_this_method": false, "net_moment_μB_per_formula_unit": 0.0, "site_moments_μB": {"Zr": [0.34, -0.34], "Fe": [2.26, -2.26]}, "list_of_orders": [{"order": "parallel spins", "energy_meV_per_magnetic_atom": 0}, {"order": "the ground state's order (spins opposed in none of the Fe–Fe pairs at 2.33 Å, none at 3.50 Å and all at 5.58 Å)", "energy_meV_per_magnetic_atom": 1.3}, {"order": "spins opposed in 1/4 of the Fe–Fe pairs at 2.33 Å, none at 3.50 Å and all at 5.58 Å", "energy_meV_per_magnetic_atom": 80}, {"order": "spins opposed in half of the Fe–Fe pairs at 2.33 Å, none at 3.50 Å and none at 5.58 Å", "energy_meV_per_magnetic_atom": 111}, {"order": "spins opposed in all of the Fe–Fe pairs at 2.33 Å, none at 3.50 Å and none at 5.58 Å", "energy_meV_per_magnetic_atom": 161}]}, "structure": {"cell": {"a": 3.695, "b": 14.007, "c": 3.526}, "sites": [["Zr", "4i", 0, 0.1361, 0], ["Fe", "4j", 0, 0.301, 0.5], ["In", "2c", 0.5, 0, 0.5]], "relaxed_in": "r²SCAN", "starting_structure": "a calculated one from the Alexandria database"}, "ground_state": {"method": "r²SCAN", "program": "dft", "energy_above_hull_meV_per_atom": 128}, "notes_on_the_results": {"notes": ["By their coarse meshes of k-points, the list's energies can be several meV off.", "Another structure of this formula, one built by analogy with a form of Zr₂Ni₂In, in space group P4/mbm, lies 8 meV per atom below the crystal.", "The magnetic order is undecided, since the lowest states are too close to rank with confidence. One of them has a net moment of 3.3 μB per formula unit, and the values are for another. Spins are parallel out to 5.11 Å, and opposed in all of the Fe–Fe pairs at 5.57 Å and in none at 5.72 Å. The spins form (010) layers 1.4 to 5.6 Å apart, two up and two down.", "This is the lowest state found from 20 collinear starts. The list's distances and energies, per Fe, are from rougher runs with fewer k-points, on the structure relaxed from parallel spins. With the two compared states relaxed and with the full k-points, this state lies 0.4 meV per Fe below parallel spins. The list leaves out further states, from +115 up."]}}